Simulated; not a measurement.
{"formula": "Bi4(Te2O10)(IO3)2Cl2", "space_group": "Cc", "property": "Bader charges", "method": {"name": "r²SCAN, with Bader's analysis of the density", "program": "our DFT code", "known_error": "In our tests on over 100 crystals, our DFT code's and VASP's mean charges of an element differed by 0.01 e in the median, and by about 0.3 e at most, in perchlorates, where our DFT code's match a calculation with all the electrons."}, "notes": ["Sites are numbered by element in the order of the structure's list, and are given only where an element's atoms differ by 0.05 e or more.", "A Bader charge is not an oxidation state: in a salt it's usually smaller, and in an alloy it also counts how the atoms share the space.", "Our own script averages the atoms' charges, and gives any maximum of the density on a bond between two like atoms of a non-metal or metalloid to those atoms.", "The values leave out spin–orbit coupling.", "The remaining notes are on the crystal's structure and ground state.", "With spin–orbit coupling a gap in r²SCAN is usually too narrow, so it needn't be nearer the real one than the gap without."], "caution": "The crystal's structure or ground state is in some doubt; see the notes after the results.", "structure": {"cell": {"a": 22.035, "b": 5.305, "c": 15.172, "beta": 103.98}, "sites": [["Bi", "4a", 0, 0.1277, 0], ["Bi", "4a", 0.0346, 0.2074, 0.2636], ["Bi", "4a", 0.3006, 0.1917, 0.6569], ["Bi", "4a", 0.3333, 0.1286, 0.9155], ["Te", "4a", 0.3979, 0.3202, 0.2925], ["Te", "4a", 0.4391, 0.1817, 0.1188], ["I", "4a", 0.143, 0.2498, 0.7208], ["I", "4a", 0.1737, 0.2962, 0.0236], ["Cl", "4a", 0.0603, 0.3851, 0.448], ["Cl", "4a", 0.2772, 0.4282, 0.4584], ["O", "4a", 0.0105, 0.097, 0.6474], ["O", "4a", 0.114, 0.071, 0.8077], ["O", "4a", 0.1157, 0.1385, 0.0711], ["O", "4a", 0.1334, 0.4438, 0.2664], ["O", "4a", 0.1995, 0.4727, 0.6125], ["O", "4a", 0.2256, 0.1821, 0.7636], ["O", "4a", 0.236, 0.0643, 0.055], ["O", "4a", 0.3252, 0.118, 0.2578], ["O", "4a", 0.3532, 0.3847, 0.8071], ["O", "4a", 0.364, -0.0018, 0.0749], ["O", "4a", 0.3922, 0.4467, 0.1687], ["O", "4a", 0.412, 0.168, 0.4099], ["O", "4a", 0.4215, 0.3251, 0.9994], ["O", "4a", 0.4463, 0.056, 0.2427], ["O", "4a", 0.4768, 0.4816, 0.3381], ["O", "4a", 0.4917, 0.0908, 0.6068]], "relaxed_in": "r²SCAN", "starting_structure": "a measured one from the Crystallography Open Database"}, "values": {"mean_charges_e": {"Bi": 2.08, "Te": 3.42, "I": 2.67, "Cl": -0.67, "O": -1.2}, "charges_of_unlike_sites_e": {"Bi1": 2.07, "Bi2": 2.07, "Bi3": 2.12, "Bi4": 2.05, "O1": -1.24, "O2": -1.14, "O3": -1.15, "O4": -1.11, "O5": -1.14, "O6": -1.12, "O7": -1.17, "O8": -1.21, "O9": -1.24, "O10": -1.24, "O11": -1.23, "O12": -1.22, "O13": -1.22, "O14": -1.24, "O15": -1.25, "O16": -1.25}, "mean_basin_volumes_Å3": {"Bi": 18.2, "Te": 8.6, "I": 18.0, "Cl": 29.7, "O": 15.1}}, "ground_state": {"method": "r²SCAN", "program": "our DFT code", "energy_above_hull_meV_per_atom": 0, "magnetic_order": "none"}, "notes_on_the_results": {"notes": ["The remaining notes are on the crystal's structure and ground state.", "The ground state's band edges weren't searched for again with spin–orbit coupling, so its gap with that may be too wide.", "Without spin–orbit coupling, a wide gap in r²SCAN of an oxide of Bi is typically within about 10% of the measured edge of absorption."]}, "run_times": {"this_property": ["Our DFT code, r²SCAN single point with Bader charges (52 atoms, 60 k-points): 68 s on 16 vCPUs (AMD EPYC)."]}}